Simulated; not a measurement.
{"series": "the step X–H + NH₃ → X–NH₂ + H₂ (X is the site's own atom), at the dangling bonds in a stack of SiO₂ on Si(001) (model 3)", "what_changes": "the site", "about": "These values are gathered from the members' own records, and the series may have further members that aren't given here. A pair of members is compared in the methods that have both. The methods disagree on it if two put it in opposite orders, each by more than any stated margin, and it's otherwise too close to tell if one is within that margin. Signs are counted likewise. A percentage is null where the mean size is within the margin. Agreement between methods doesn't show that they're right.", "quantities": [{"quantity": "the barrier from the start, in eV", "methods_and_checks": ["Plane-wave PAW DFT, with waves that fade out about a cutoff of 510 eV and end at 561, the one k-point (¼, ¼, ¼) and 0.01 eV of Gaussian smearing. A learned potential proposed each route, and r²SCAN and HSE06 each relaxed its ends and its elastic band, unless a member's note says otherwise. The other hybrids are single points on HSE06's path, and the other functionals on r²SCAN's. Each member has its own lowest route, so the partner atoms can differ, as well as what the series changes. A route has a start and an end. Each is this route's own local minimum, with the reactants or the products side by side, and their lowest form can lie well under it. Against 10 measured activation energies of H₂'s reaction with dangling bonds and of the H's loss, with zero-point terms, HSE06 was 0.35 eV off on average (16% of their size). That missed our marks, but beat predicting no change between like cases. The others' mean misses were: HISS 0.36 eV (17%), r²SCAN 0.39 eV (18%). At the Si and Ge of a channel, its barriers counted from H₂ in the gas were on average 0.33 eV too low (21%), and its energies to free an H atom 0.48 eV too high (18%). Some of the measured barriers count from H₂ dissolved in the oxide, which could move that first error by 0.1 eV (6%) either way. Those are all in Si, SiGe, SiC or SiO₂, and no other material's, passivant's or step's energy was checked. On SiO₂ on Si(001) (model 3): The disorder of so small a cell leaves a built-in field of about 0.5 V/nm in the film, in HSE06, which shifts its levels with depth."], "members": [{"member": "a dangling bond on Si, backed by three O, at H113, 3.6 Å into the amorphous SiO₂ from interface 2, Si(001) under SiO₂", "note": "In HSE06 the program warned that an end may lie above its minimum, which would make the barrier from it too low. In r²SCAN another route's start, with the reactants placed otherwise, lies 0.14 eV under this one's, so the barrier from there is that much higher. In r²SCAN another route's end, with the products placed otherwise, lies 0.13 eV under this one's, so the barrier from there is that much higher.", "HSE06": 1.41, "HISS": 1.57, "r²SCAN": 1.39, "r²SCAN+rVV10": 1.39, "RPBE": 1.21}, {"member": "a dangling bond on Si, backed by three Si (a centre of the Pb family), at H106, 0.9 Å into the Si from interface 1, Si(001) under SiO₂", "HSE06": 1.3, "HISS": 1.45, "r²SCAN": 1.34, "r²SCAN+rVV10": 1.33, "RPBE": 1.2}], "agreement": {"margin": 0.05, "all methods": {"on_each_member's_sign": {"agree": 2, "disagree": 0}, "on_each_pair's_order": {"agree": 0, "disagree": 0, "too_close_to_tell": 1}}, "HISS against HSE06": {"on_each_member's_sign": {"agree": 2, "disagree": 0}, "on_each_pair's_order": {"agree": 1, "disagree": 0}, "mean_difference": 0.155, "mean_absolute_difference_as_percent_of_the_mean_size": 11.4, "mean_absolute_difference_in_changes_between_members_as_percent_of_their_mean_size": 9.1}, "r²SCAN against HSE06": {"on_each_member's_sign": {"agree": 2, "disagree": 0}, "on_each_pair's_order": {"agree": 0, "disagree": 0, "too_close_to_tell": 1}, "mean_difference": 0.01, "mean_absolute_difference_as_percent_of_the_mean_size": 2.2, "mean_absolute_difference_in_changes_between_members_as_percent_of_their_mean_size": 54.5}, "r²SCAN+rVV10 against HSE06": {"on_each_member's_sign": {"agree": 2, "disagree": 0}, "on_each_pair's_order": {"agree": 1, "disagree": 0}, "mean_difference": 0.005, "mean_absolute_difference_as_percent_of_the_mean_size": 1.8, "mean_absolute_difference_in_changes_between_members_as_percent_of_their_mean_size": 45.5}, "RPBE against HSE06": {"on_each_member's_sign": {"agree": 2, "disagree": 0}, "on_each_pair's_order": {"agree": 0, "disagree": 0, "too_close_to_tell": 1}, "mean_difference": -0.15, "mean_absolute_difference_as_percent_of_the_mean_size": 11.1, "mean_absolute_difference_in_changes_between_members_as_percent_of_their_mean_size": 90.9}}}, {"quantity": "the reverse barrier, in eV", "methods_and_checks": ["Plane-wave PAW DFT, with waves that fade out about a cutoff of 510 eV and end at 561, the one k-point (¼, ¼, ¼) and 0.01 eV of Gaussian smearing. A learned potential proposed each route, and r²SCAN and HSE06 each relaxed its ends and its elastic band, unless a member's note says otherwise. The other hybrids are single points on HSE06's path, and the other functionals on r²SCAN's. Each member has its own lowest route, so the partner atoms can differ, as well as what the series changes. A route has a start and an end. Each is this route's own local minimum, with the reactants or the products side by side, and their lowest form can lie well under it. Against 10 measured activation energies of H₂'s reaction with dangling bonds and of the H's loss, with zero-point terms, HSE06 was 0.35 eV off on average (16% of their size). That missed our marks, but beat predicting no change between like cases. The others' mean misses were: HISS 0.36 eV (17%), r²SCAN 0.39 eV (18%). At the Si and Ge of a channel, its barriers counted from H₂ in the gas were on average 0.33 eV too low (21%), and its energies to free an H atom 0.48 eV too high (18%). Some of the measured barriers count from H₂ dissolved in the oxide, which could move that first error by 0.1 eV (6%) either way. Those are all in Si, SiGe, SiC or SiO₂, and no other material's, passivant's or step's energy was checked. On SiO₂ on Si(001) (model 3): The disorder of so small a cell leaves a built-in field of about 0.5 V/nm in the film, in HSE06, which shifts its levels with depth."], "members": [{"member": "a dangling bond on Si, backed by three O, at H113, 3.6 Å into the amorphous SiO₂ from interface 2, Si(001) under SiO₂", "note": "In HSE06 the program warned that an end may lie above its minimum, which would make the barrier from it too low. In r²SCAN another route's start, with the reactants placed otherwise, lies 0.14 eV under this one's, so the barrier from there is that much higher. In r²SCAN another route's end, with the products placed otherwise, lies 0.13 eV under this one's, so the barrier from there is that much higher.", "HSE06": 1.64, "HISS": 1.82, "r²SCAN": 1.68, "r²SCAN+rVV10": 1.68, "RPBE": 1.52}, {"member": "a dangling bond on Si, backed by three Si (a centre of the Pb family), at H106, 0.9 Å into the Si from interface 1, Si(001) under SiO₂", "HSE06": 1.06, "HISS": 1.23, "r²SCAN": 1.15, "r²SCAN+rVV10": 1.14, "RPBE": 0.99}], "agreement": {"margin": 0.05, "all methods": {"on_each_member's_sign": {"agree": 2, "disagree": 0}, "on_each_pair's_order": {"agree": 1, "disagree": 0}}, "HISS against HSE06": {"on_each_member's_sign": {"agree": 2, "disagree": 0}, "on_each_pair's_order": {"agree": 1, "disagree": 0}, "mean_difference": 0.175, "mean_absolute_difference_as_percent_of_the_mean_size": 13.0, "mean_absolute_difference_in_changes_between_members_as_percent_of_their_mean_size": 1.7}, "r²SCAN against HSE06": {"on_each_member's_sign": {"agree": 2, "disagree": 0}, "on_each_pair's_order": {"agree": 1, "disagree": 0}, "mean_difference": 0.065, "mean_absolute_difference_as_percent_of_the_mean_size": 4.8, "mean_absolute_difference_in_changes_between_members_as_percent_of_their_mean_size": 8.6}, "r²SCAN+rVV10 against HSE06": {"on_each_member's_sign": {"agree": 2, "disagree": 0}, "on_each_pair's_order": {"agree": 1, "disagree": 0}, "mean_difference": 0.06, "mean_absolute_difference_as_percent_of_the_mean_size": 4.4, "mean_absolute_difference_in_changes_between_members_as_percent_of_their_mean_size": 6.9}, "RPBE against HSE06": {"on_each_member's_sign": {"agree": 2, "disagree": 0}, "on_each_pair's_order": {"agree": 1, "disagree": 0}, "mean_difference": -0.095, "mean_absolute_difference_as_percent_of_the_mean_size": 7.0, "mean_absolute_difference_in_changes_between_members_as_percent_of_their_mean_size": 8.6}}}, {"quantity": "the reaction energy, in eV", "methods_and_checks": ["Plane-wave PAW DFT, with waves that fade out about a cutoff of 510 eV and end at 561, the one k-point (¼, ¼, ¼) and 0.01 eV of Gaussian smearing. A learned potential proposed each route, and r²SCAN and HSE06 each relaxed its ends and its elastic band, unless a member's note says otherwise. The other hybrids are single points on HSE06's path, and the other functionals on r²SCAN's. Each member has its own lowest route, so the partner atoms can differ, as well as what the series changes. A route has a start and an end. Each is this route's own local minimum, with the reactants or the products side by side, and their lowest form can lie well under it. Against 10 measured activation energies of H₂'s reaction with dangling bonds and of the H's loss, with zero-point terms, HSE06 was 0.35 eV off on average (16% of their size). That missed our marks, but beat predicting no change between like cases. The others' mean misses were: HISS 0.36 eV (17%), r²SCAN 0.39 eV (18%). At the Si and Ge of a channel, its barriers counted from H₂ in the gas were on average 0.33 eV too low (21%), and its energies to free an H atom 0.48 eV too high (18%). Some of the measured barriers count from H₂ dissolved in the oxide, which could move that first error by 0.1 eV (6%) either way. Those are all in Si, SiGe, SiC or SiO₂, and no other material's, passivant's or step's energy was checked. On SiO₂ on Si(001) (model 3): The disorder of so small a cell leaves a built-in field of about 0.5 V/nm in the film, in HSE06, which shifts its levels with depth."], "members": [{"member": "a dangling bond on Si, backed by three O, at H113, 3.6 Å into the amorphous SiO₂ from interface 2, Si(001) under SiO₂", "note": "In HSE06 the program warned that an end may lie above its minimum, which would make the barrier from it too low. In r²SCAN another route's start, with the reactants placed otherwise, lies 0.14 eV under this one's, so the barrier from there is that much higher. In r²SCAN another route's end, with the products placed otherwise, lies 0.13 eV under this one's, so the barrier from there is that much higher.", "HSE06": -0.23, "HISS": -0.25, "r²SCAN": -0.29, "r²SCAN+rVV10": -0.3, "RPBE": -0.32}, {"member": "a dangling bond on Si, backed by three Si (a centre of the Pb family), at H106, 0.9 Å into the Si from interface 1, Si(001) under SiO₂", "HSE06": 0.24, "HISS": 0.22, "r²SCAN": 0.19, "r²SCAN+rVV10": 0.19, "RPBE": 0.21}], "agreement": {"margin": 0.05, "all methods": {"on_each_member's_sign": {"agree": 2, "disagree": 0}, "on_each_pair's_order": {"agree": 1, "disagree": 0}}, "HISS against HSE06": {"on_each_member's_sign": {"agree": 2, "disagree": 0}, "on_each_pair's_order": {"agree": 1, "disagree": 0}, "mean_difference": -0.02, "mean_absolute_difference_as_percent_of_the_mean_size": 8.5, "mean_absolute_difference_in_changes_between_members_as_percent_of_their_mean_size": 0.0}, "r²SCAN against HSE06": {"on_each_member's_sign": {"agree": 2, "disagree": 0}, "on_each_pair's_order": {"agree": 1, "disagree": 0}, "mean_difference": -0.055, "mean_absolute_difference_as_percent_of_the_mean_size": 23.4, "mean_absolute_difference_in_changes_between_members_as_percent_of_their_mean_size": 2.1}, "r²SCAN+rVV10 against HSE06": {"on_each_member's_sign": {"agree": 2, "disagree": 0}, "on_each_pair's_order": {"agree": 1, "disagree": 0}, "mean_difference": -0.06, "mean_absolute_difference_as_percent_of_the_mean_size": 25.5, "mean_absolute_difference_in_changes_between_members_as_percent_of_their_mean_size": 4.3}, "RPBE against HSE06": {"on_each_member's_sign": {"agree": 2, "disagree": 0}, "on_each_pair's_order": {"agree": 1, "disagree": 0}, "mean_difference": -0.06, "mean_absolute_difference_as_percent_of_the_mean_size": 25.5, "mean_absolute_difference_in_changes_between_members_as_percent_of_their_mean_size": 12.8}}}, {"quantity": "the top's height over the separated reactants, with the site neutral, any molecule in the gas and any carrier at the band edge of Si, in eV", "methods_and_checks": ["Plane-wave PAW DFT, with waves that fade out about a cutoff of 510 eV and end at 561, the one k-point (¼, ¼, ¼) and 0.01 eV of Gaussian smearing. A learned potential proposed each route, and r²SCAN and HSE06 each relaxed its ends and its elastic band, unless a member's note says otherwise. The other hybrids are single points on HSE06's path, and the other functionals on r²SCAN's. Each member has its own lowest route, so the partner atoms can differ, as well as what the series changes. A route has a start and an end. Each is this route's own local minimum, with the reactants or the products side by side, and their lowest form can lie well under it. Against 10 measured activation energies of H₂'s reaction with dangling bonds and of the H's loss, with zero-point terms, HSE06 was 0.35 eV off on average (16% of their size). That missed our marks, but beat predicting no change between like cases. The others' mean misses were: HISS 0.36 eV (17%), r²SCAN 0.39 eV (18%). At the Si and Ge of a channel, its barriers counted from H₂ in the gas were on average 0.33 eV too low (21%), and its energies to free an H atom 0.48 eV too high (18%). Some of the measured barriers count from H₂ dissolved in the oxide, which could move that first error by 0.1 eV (6%) either way. Those are all in Si, SiGe, SiC or SiO₂, and no other material's, passivant's or step's energy was checked. On SiO₂ on Si(001) (model 3): The disorder of so small a cell leaves a built-in field of about 0.5 V/nm in the film, in HSE06, which shifts its levels with depth."], "members": [{"member": "a dangling bond on Si, backed by three O, at H113, 3.6 Å into the amorphous SiO₂ from interface 2, Si(001) under SiO₂", "note": "In HSE06 the program warned that an end may lie above its minimum, which would make the barrier from it too low. In r²SCAN another route's start, with the reactants placed otherwise, lies 0.14 eV under this one's, so the barrier from there is that much higher. In r²SCAN another route's end, with the products placed otherwise, lies 0.13 eV under this one's, so the barrier from there is that much higher.", "HSE06": 1.62, "HISS": 1.72, "r²SCAN": 1.39, "r²SCAN+rVV10": 1.15, "RPBE": 1.88}, {"member": "a dangling bond on Si, backed by three Si (a centre of the Pb family), at H106, 0.9 Å into the Si from interface 1, Si(001) under SiO₂", "HSE06": 1.5, "HISS": 1.58, "r²SCAN": 1.29, "r²SCAN+rVV10": 1.03, "RPBE": 1.88}], "agreement": {"margin": 0.05, "all methods": {"on_each_member's_sign": {"agree": 2, "disagree": 0}, "on_each_pair's_order": {"agree": 0, "disagree": 0, "too_close_to_tell": 1}}, "HISS against HSE06": {"on_each_member's_sign": {"agree": 2, "disagree": 0}, "on_each_pair's_order": {"agree": 1, "disagree": 0}, "mean_difference": 0.09, "mean_absolute_difference_as_percent_of_the_mean_size": 5.8, "mean_absolute_difference_in_changes_between_members_as_percent_of_their_mean_size": 16.7}, "r²SCAN against HSE06": {"on_each_member's_sign": {"agree": 2, "disagree": 0}, "on_each_pair's_order": {"agree": 1, "disagree": 0}, "mean_difference": -0.22, "mean_absolute_difference_as_percent_of_the_mean_size": 14.1, "mean_absolute_difference_in_changes_between_members_as_percent_of_their_mean_size": 16.7}, "r²SCAN+rVV10 against HSE06": {"on_each_member's_sign": {"agree": 2, "disagree": 0}, "on_each_pair's_order": {"agree": 1, "disagree": 0}, "mean_difference": -0.47, "mean_absolute_difference_as_percent_of_the_mean_size": 30.1, "mean_absolute_difference_in_changes_between_members_as_percent_of_their_mean_size": 0.0}, "RPBE against HSE06": {"on_each_member's_sign": {"agree": 2, "disagree": 0}, "on_each_pair's_order": {"agree": 0, "disagree": 0, "too_close_to_tell": 1}, "mean_difference": 0.32, "mean_absolute_difference_as_percent_of_the_mean_size": 20.5, "mean_absolute_difference_in_changes_between_members_as_percent_of_their_mean_size": 100.0}}}]}